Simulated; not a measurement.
{"formula": "AlReCl8", "space_group": "Cmcm", "property": "electric field gradients and quadrupole couplings", "method": {"name": "r²SCAN+rVV10", "program": "dft", "known_error": "In our tests on 74 crystals, none a known magnet or with a U, 83 quadrupole couplings lay typically 10% from the measured ones, but small ones can be far off, and in four salts with nearly degenerate d orbitals Fe's Mössbauer splittings were mostly 1.6 to 3 times too large."}, "notes": ["The gradients are for atoms at rest. Vzz is the tensor's principal value of largest size. A coupling is the size of eQVzz/h, for the isotope's tabulated quadrupole moment Q (Stone, IAEA, INDC(NDS)-0833, 2021). A site's number counts its element's sites in the structure's order. The gradients are calculated with harder PAW data than usual, which can change the gradients at elements other than Re by about a tenth.", "Spin–orbit coupling is left out, which can move the gradients at and beside Re. In our tests it moved some heavy elements' by next to nothing, and Bi's in Bi₂Se₃ by over half.", "The gradients are those of the magnetic state, whose order, uneven filling of the orbitals or slight distortion can give a site a gradient or an asymmetry that the structure's symmetry forbids. Where it makes a site's atoms differ, the largest is given. An NQR line leaves out the hyperfine field of that order, which would split it.", "The remaining notes are on the crystal's structure and ground state.", "The ground state's two gaps alone don't show whether spin–orbit coupling has inverted the bands.", "Without a U, the gap in r²SCAN+rVV10 of a compound with moments on an open d shell can be several times too narrow.", "The magnetic orders were compared without spin–orbit coupling, which is strong on Re, and can change which is lowest.", "r²SCAN+rVV10 can choose the wrong magnetic order, or give one to a crystal that really has none."], "caution": "Some of these results are doubtful; see the notes after them.", "structure": {"cell": {"a": 7.798, "b": 16.683, "c": 7.925}, "sites": [["Al", "4c", 0, 0.183, 0.25], ["Re", "4c", 0, 0.3875, 0.25], ["Cl", "8f", 0, 0.1164, 0.0263], ["Cl", "8f", 0, 0.3663, 0.5318], ["Cl", "8g", 0.2128, 0.272, 0.25], ["Cl", "8g", 0.2089, 0.4779, 0.25]], "relaxed_in": "r²SCAN+rVV10", "starting_structure": "a calculated one, made by putting other elements into a structure from the Materials Project or the Crystallography Open Database and relaxing it with the learned potential PET-OMat"}, "values": {"sites": {"Al": {"Vzz_1e21_V_per_m2": -2.8, "asymmetry": 0.99, "isotope": "27Al", "quadrupole_coupling_size_MHz": 9.93, "highest_NQR_line_MHz": 2.63}, "Re": {"Vzz_1e21_V_per_m2": 24.1, "asymmetry": 0.12, "Vzz_axis": "along b", "isotope": "187Re", "quadrupole_coupling_size_MHz": 1131, "highest_NQR_line_MHz": 339}, "Cl1": {"Vzz_1e21_V_per_m2": 12.2, "asymmetry": 0.1, "isotope": "35Cl", "quadrupole_coupling_size_MHz": 24.1, "highest_NQR_line_MHz": 12.1}, "Cl2": {"Vzz_1e21_V_per_m2": 16.2, "asymmetry": 0.55, "isotope": "35Cl", "quadrupole_coupling_size_MHz": 32.1, "highest_NQR_line_MHz": 16.8}, "Cl3": {"Vzz_1e21_V_per_m2": -15.1, "asymmetry": 0.37, "isotope": "35Cl", "quadrupole_coupling_size_MHz": 29.8, "highest_NQR_line_MHz": 15.2}, "Cl4": {"Vzz_1e21_V_per_m2": 15.4, "asymmetry": 0.22, "isotope": "35Cl", "quadrupole_coupling_size_MHz": 30.5, "highest_NQR_line_MHz": 15.4}}}, "ground_state": {"method": "r²SCAN+rVV10", "program": "dft", "energy_above_hull_meV_per_atom": 29, "magnetic_order": "ferromagnetic", "kind_of_order_is_decided_in_this_method": false}, "notes_on_the_results": {"notes": ["By Löwdin's projections, Re's d orbitals hold 5.26 electrons, and dxy + dx²−y² − (dxz + dyz)/2 − dz² is +0.19, with z along the axis of Vzz. These counts move charge from anions to cations, so they compare only between sites with like neighbours, and to about 0.03 electron. A positive imbalance makes Vzz more positive, but uneven p orbitals, which aren't counted, often outweigh it.", "Where the asymmetry is near 1, Vzz's sign and axis say little.", "The remaining notes are on the crystal's structure and ground state.", "The magnetic order is undecided, since the lowest states are too close to rank with confidence."]}, "run_times": {"this_property": ["r²SCAN+rVV10 single point with electric field gradients (20 atoms, 144 k-points, spin-polarised, 800 eV cutoff): 2.6 min on 16 vCPUs (Intel Xeon).", "r²SCAN+rVV10 single point (20 atoms, 144 k-points, spin-polarised): 58 s on 16 vCPUs (Intel Xeon).", "Together these used 57 vCPU-minutes."]}}